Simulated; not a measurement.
{"formula": "Dy2O2S", "space_group": "P-3m1", "property": "phonon spectrum", "method": {"name": "harmonic phonons by finite displacements in r²SCAN", "program": "Our DFT code for the forces and phonopy 4.13 for the interpolation, with our own scripts for the force constants and sums", "known_error": "In our tests of r²SCAN on insulators without moments, the highest optical frequency at Γ, without any longitudinal shift, was typically 1.3% from the measured one (91 crystals) and the entropy at 298 K 1.2% (62), with nine in ten within about 6 and 4%, but one soft polar mode was 30% too low."}, "notes": ["The force constants are from frozen waves at 8 distinct wavevectors, on a superlattice that is at least 13 Å across.", "The LO–TO splitting is from Born charges and ε∞ found by perturbation theory in our DFT code with r²SCAN.", "The optical frequencies at Γ are without the shift of the longitudinal modes.", "The sums over the modes are given whether or not the crystal survives to each temperature, and leave out anharmonicity and thermal expansion.", "The sums also lack the part of the 4f electrons that are held in the core.", "An instability between the calculated wavevectors could be missed, as could a weak one to a uniform strain.", "The Debye temperature is that of a Debye spectrum with the same mean frequency, and can lie far from the usual one, which rests on the sound waves.", "The dispersion's lines are in the reciprocal axes of the conventional cell, and run from Γ up to the wave that doubles the primitive cell. A point with * is interpolated, which is least sure for the lowest branches, and can make a real mode imaginary. At ζ = 0 the longitudinal modes have their shift for that direction.", "Our tests of these vibrations against measurement had no crystal with a partly filled 4f shell in the core.", "The remaining notes are on the crystal's structure and ground state.", "Dy is calculated as trivalent, with its 4f electrons held in the core, so their moment and levels are left out. Its PAW file is pslibrary's, regenerated with an added f projector that was set by agreement with VASP.", "The gap in r²SCAN is usually too narrow, but the 4f levels that are left out, above all Pr's and Tb's, can really lie inside a wide gap, and make the real one narrower still."], "caution": "The crystal's structure or ground state is in some doubt; see the notes after the results.", "structure": {"cell": {"a": 3.786, "c": 6.583}, "sites": [["Dy", "2d", "1/3", "2/3", 0.283], ["O", "2d", "1/3", "2/3", 0.6289], ["S", "1a", 0, 0, 0]], "relaxed_in": "r²SCAN", "starting_structure": "a calculated one from the Materials Project"}, "values": {"has_imaginary_modes": false, "highest_frequency_cm-1": 561, "optical_frequencies_at_gamma_cm-1": [108, 108, 195, 206, 206, 249, 379, 379, 448, 448, 449, 475], "highest_longitudinal_frequency_at_gamma_cm-1": 560, "frequencies_at_zone_boundary_cm-1": {"A": [63, 63, 90, 90, 107, 152, 205, 205, 338, 384, 384, 445, 445, 474, 561], "L": [91, 100, 126, 128, 183, 212, 222, 249, 258, 338, 370, 380, 454, 513, 537], "M": [95, 119, 124, 124, 184, 195, 225, 244, 264, 337, 370, 381, 454, 505, 545]}, "dispersion_cm-1": {"(ζ, 0, 0)": {"ζ = 0": [0, 0, 0, 108, 108, 195, 206, 242, 249, 379, 448, 448, 449, 475, 527], "ζ = 1/8*": [36, 40, 66, 110, 121, 189, 209, 245, 250, 375, 408, 448, 462, 483, 531], "ζ = 1/4": [65, 74, 117, 121, 150, 176, 216, 250, 254, 359, 376, 434, 451, 502, 536], "ζ = 3/8*": [87, 101, 122, 137, 177, 180, 222, 247, 261, 342, 364, 403, 454, 507, 541], "ζ = 1/2": [95, 119, 124, 124, 184, 195, 225, 244, 264, 337, 370, 381, 454, 505, 545]}, "(ζ, ζ, 0)": {"ζ = 0": [0, 0, 0, 108, 108, 195, 206, 242, 249, 379, 448, 448, 449, 475, 527], "ζ = 1/6*": [79, 83, 121, 134, 155, 173, 221, 251, 252, 359, 370, 418, 455, 511, 531], "ζ = 1/4": [104, 110, 124, 157, 174, 181, 234, 249, 253, 340, 359, 386, 466, 522, 523], "ζ = 1/3*": [115, 115, 122, 172, 180, 180, 243, 243, 255, 332, 365, 365, 474, 521, 521], "ζ = 1/2": [95, 119, 124, 124, 184, 195, 225, 244, 264, 337, 370, 381, 454, 505, 545]}, "(0, 0, ζ)": {"ζ = 0": [0, 0, 0, 108, 108, 195, 206, 206, 334, 379, 379, 448, 448, 475, 560], "ζ = 1/8*": [21, 21, 33, 106, 106, 191, 206, 206, 335, 380, 380, 448, 448, 475, 560], "ζ = 1/4*": [40, 40, 65, 101, 101, 179, 205, 205, 336, 382, 382, 447, 447, 475, 561], "ζ = 3/8*": [55, 55, 92, 95, 95, 163, 205, 205, 338, 383, 383, 445, 445, 474, 561], "ζ = 1/2": [63, 63, 90, 90, 107, 152, 205, 205, 338, 384, 384, 445, 445, 474, 561]}}, "density_of_states": {"bin_width_cm-1": 40, "percent_of_modes": [0, 3, 14, 10, 11, 8, 12, 0, 5, 11, 3, 7, 6, 7, 0]}, "mean_frequency_cm-1": 275, "mean_frequency_by_element_cm-1": {"Dy": 140, "O": 424, "S": 247}, "debye_temperature_of_the_mean_frequency_K": 527, "widest_gap_cm-1": 0, "zero_point_energy_meV_per_atom": 51.1, "vibrational_free_energy_meV_per_atom": {"50 K": 51, "100 K": 49, "200 K": 37, "298 K": 16, "600 K": -87, "1000 K": -281}, "vibrational_entropy_J_per_K_mol_atoms": {"50 K": 1.8, "100 K": 6.6, "200 K": 16.4, "298 K": 24.3, "600 K": 40.1, "1000 K": 52.5}, "isochoric_heat_capacity_J_per_K_mol_atoms": {"50 K": 4.1, "100 K": 10.4, "200 K": 17.8, "298 K": 21.1, "600 K": 23.8, "1000 K": 24.5}, "isochoric_specific_heat_at_298_K_J_per_g_K": 0.271, "mean_on_site_force_constant_N_per_m": {"Dy": 226, "O": 178, "S": 120}, "rms_displacement_along_one_axis_at_298_K_Å": {"Dy": 0.062, "O": 0.072, "S": 0.072}, "rms_displacement_along_one_axis_at_0_K_Å": {"Dy": 0.029, "O": 0.053, "S": 0.048}, "rms_displacement_by_axis_at_298_K_Å": {"Dy": {"c": 0.063, "perpendicular to c": 0.062}, "O": {"c": 0.071, "perpendicular to c": 0.073}, "S": {"c": 0.068, "perpendicular to c": 0.074}}}, "ground_state": {"method": "r²SCAN", "program": "our DFT code", "energy_above_hull_meV_per_atom": 0, "magnetic_order_without_4f_moments": "none"}, "notes_on_the_results": {"notes": ["The zone's boundary is listed only where a wave doubles the cell. The softest mode there has 93% of its kinetic energy on Dy, and moves the atoms mostly perpendicular to c. Dy moves furthest.", "The spectrum has no gap wider than 6 cm⁻¹.", "The remaining notes are on the crystal's structure and ground state.", "Learned potentials relaxed some other structures of this formula and put them higher, and DFT didn't calculate them, so one may still be lower."]}, "run_times": {"this_property": ["Our DFT code, r²SCAN single point, 22 runs: from 7 s (5 atoms, 192 k-points) to 22 s (10 atoms, 96 k-points) on 4 vCPUs (AMD EPYC), summing to 6.3 min.", "Our DFT code, r²SCAN single point, 19 runs (20 atoms, 48 k-points): 11 to 19 s each on 16 vCPUs, summing to 4.3 min.", "Our DFT code, r²SCAN DFPT permittivity and Born charges with their ground state (5 atoms, 144 k-points, 144-point k-mesh for the field's response in a reduced basis, 400-point k-mesh for the sum of the electric susceptibility): 30 s on 4 vCPUs (AMD EPYC 9R45).", "phonopy, phonon spectrum and thermal properties from given force constants (5 atoms): 2 s on 4 vCPUs (AMD EPYC).", "phonopy, phonon density of states from given force constants (5 atoms): 2 s on 4 vCPUs (AMD EPYC).", "phonopy, phonon dispersion from given force constants (5 atoms): 2 s on 4 vCPUs (AMD EPYC).", "Together these used 97 vCPU-minutes."]}}